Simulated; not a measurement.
{"series": "CH2CH2CH2C*, on the clean faces of conductors", "what_changes": "the face", "about": "These values are gathered from the members' own records, and the series may have further members that aren't given here. A pair of members is compared in the methods that have both. The methods disagree on it if two put it in opposite orders, each by more than any stated margin, and it's otherwise too close to tell if one is within that margin. Signs are counted likewise. A percentage is null where the mean size is within the margin. Agreement between methods doesn't show that they're right.", "quantities": [{"quantity": "the energy of 4 CH4(g) → CH2CH2CH2C* + 5 H2(g), in eV", "methods_and_checks": ["Plane-wave PAW DFT. rev-vdW-DF2 made the structures and vibrations, from starts that learned potentials proposed, and r²SCAN+rVV10, optB88-vdW and RPBE are single points on those structures. optB88-vdW is close kin to rev-vdW-DF2, so their agreement shows little, and RPBE has no dispersion, so it binds large fragments too weakly. A star marks what is adsorbed. Each fragment is alone in its cell on a clean face, where a film that grows is crowded and rough. Energies are electronic, with no zero-point energy unless they say so. Against 9 binding energies of H, O and small molecules on Ru, Rh and Ir, derived from measurements, the mean absolute error was 0.33 eV (29% of the mean size) in rev-vdW-DF2, 0.49 (43%) in r²SCAN+rVV10, 0.33 (29%) in optB88-vdW and 0.29 (25%) in RPBE. In rev-vdW-DF2, all of them were too strong. RPBE's error is mostly that of NH₃ and two alkanes, which it binds too weakly or not at all. In rev-vdW-DF2, 7 differences between them of over 0.2 eV (0.61 on average) were 25% off, and 100% had the right sign. So rev-vdW-DF2 missed our pass mark (0.2 eV and 25%, with differences under 50% off and 85% right in sign). Trends between faces are barely tested. No measured case had a halogen, a precursor or a large ligand, or was on Mo or a compound."], "members": [{"member": "Ir(111)", "rev-vdW-DF2": 2.2, "r²SCAN+rVV10": 2.41, "optB88-vdW": 2.26, "RPBE": 3.72}, {"member": "Ir(211)", "rev-vdW-DF2": 1.9, "r²SCAN+rVV10": 2.02, "optB88-vdW": 2.02, "RPBE": 3.32}, {"member": "Ru(0001)", "rev-vdW-DF2": 2.2, "r²SCAN+rVV10": 2.4, "optB88-vdW": 2.32, "RPBE": 3.82}], "agreement": {"margin": 0.05, "all methods but RPBE": {"on_each_member's_sign": {"agree": 3, "disagree": 0}, "on_each_pair's_order": {"agree": 2, "disagree": 0, "too_close_to_tell": 1}}, "all methods": {"on_each_member's_sign": {"agree": 3, "disagree": 0}, "on_each_pair's_order": {"agree": 2, "disagree": 0, "too_close_to_tell": 1}}, "r²SCAN+rVV10 against rev-vdW-DF2": {"on_each_member's_sign": {"agree": 3, "disagree": 0}, "on_each_pair's_order": {"agree": 2, "disagree": 0, "too_close_to_tell": 1}, "mean_difference": 0.177, "mean_absolute_difference_as_percent_of_the_mean_size": 8.4, "mean_absolute_difference_in_changes_between_members_as_percent_of_their_mean_size": 30.0}, "optB88-vdW against rev-vdW-DF2": {"on_each_member's_sign": {"agree": 3, "disagree": 0}, "on_each_pair's_order": {"agree": 2, "disagree": 0, "too_close_to_tell": 1}, "mean_difference": 0.1, "mean_absolute_difference_as_percent_of_the_mean_size": 4.8, "mean_absolute_difference_in_changes_between_members_as_percent_of_their_mean_size": 20.0}, "RPBE against rev-vdW-DF2": {"on_each_member's_sign": {"agree": 3, "disagree": 0}, "on_each_pair's_order": {"agree": 2, "disagree": 0, "too_close_to_tell": 1}, "mean_difference": 1.52, "mean_absolute_difference_as_percent_of_the_mean_size": 72.4, "mean_absolute_difference_in_changes_between_members_as_percent_of_their_mean_size": 66.7}}}]}